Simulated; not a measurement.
{"formula": "NbCoAl2", "space_group": "P4/mmm", "property": "electric field gradients and quadrupole couplings", "method": {"name": "r²SCAN", "program": "dft", "known_error": "In our tests on 74 crystals, none a known magnet or with a U, 83 quadrupole couplings lay typically 10% from the measured ones, but small ones can be far off, and in four salts with nearly degenerate d orbitals Fe's Mössbauer splittings were mostly 1.6 to 3 times too large."}, "notes": ["The gradients are for atoms at rest. Vzz is the tensor's principal value of largest size. A coupling is the size of eQVzz/h, for the isotope's tabulated quadrupole moment Q (Stone, IAEA, INDC(NDS)-0833, 2021).", "The gradients are those of the magnetic state, whose order, uneven filling of the orbitals or slight distortion can give a site a gradient or an asymmetry that the structure's symmetry forbids. Where it makes a site's atoms differ, the largest is given. An NQR line leaves out the hyperfine field of that order, which would split it.", "The remaining notes are on the crystal's structure and ground state.", "r²SCAN puts the magnetic metals Cr, Fe and Co too low in energy beside many of their compounds, so one that has been made can seem unstable, most of all where that element is among its competing phases.", "r²SCAN can give a metal moments that are too large, or that the real one lacks, and can choose the wrong order."], "caution": "Some of these results are doubtful; see the notes after them.", "values": {"sites": {"Nb": {"Vzz_1e21_V_per_m2": 4.58, "asymmetry": 0.0, "isotope": "93Nb", "quadrupole_coupling_size_MHz": 35.4, "highest_NQR_line_MHz": 5.91}, "Co": {"Vzz_1e21_V_per_m2": 2.83, "asymmetry": 0.0, "isotope": "59Co", "quadrupole_coupling_size_MHz": 28.7, "highest_NQR_line_MHz": 6.15}, "Al": {"Vzz_1e21_V_per_m2": -0.94, "asymmetry": 0.0, "Vzz_axis": "along c", "isotope": "27Al", "quadrupole_coupling_size_MHz": 3.34, "highest_NQR_line_MHz": 1.0}}}, "structure": {"cell": {"a": 2.867, "c": 6.814}, "sites": [["Nb", "1a", 0, 0, 0], ["Co", "1b", 0, 0, 0.5], ["Al", "2h", 0.5, 0.5, 0.2984]], "relaxed_in": "r²SCAN", "starting_structure": "a calculated one from the Alexandria database"}, "ground_state": {"method": "r²SCAN", "program": "dft", "energy_above_hull_meV_per_atom": 27, "magnetic_order": "antiferromagnetic"}, "notes_on_the_results": {"notes": ["By Löwdin's projections, Al's p orbital along the axis of Vzz holds 0.82 electrons, and the two across it 0.77 each on average. These counts move charge from anions to cations, so they compare only between sites with like neighbours, and to about 0.03 electron. In our tests an imbalance of under 0.2 electron followed the gradient poorly.", "At Nb and Co, a coarser mesh of k-points may change the gradient by up to a quarter, or by 0.04 × 10²¹ V/m² where it is small."]}, "run_times": {"this_property": ["r²SCAN single point with electric field gradients, 2 runs (8 atoms, spin-polarised): 23 s (1,734 k-points) and 34 s (3,528 k-points) on 16 vCPUs (AMD EPYC).", "r²SCAN single point (8 atoms, 1,944 k-points, spin-polarised): 28 s on 16 vCPUs (AMD EPYC).", "Together these used 23 vCPU-minutes."]}}